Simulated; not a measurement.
{"material": "amorphous SiO₂/largely crystalline HfO₂ with an oxide layer of 50% Ba and 50% La, at 3.6×10¹⁴ cations/cm²", "family": "thinner and thicker dipole layers between amorphous silica and largely crystalline hafnia", "design": {"dopant": "La", "codopant": "Ba", "share": 50, "cations": 4}, "added_cations_1e14_per_cm2": {"Ba": 1.81, "La": 1.81}, "method": "Learned potentials made this structure. NEP89 quenched the two films, and PET-MAD relaxed them, and then, with every mass set to 25 u, melted the middle of the stack at 5000 K, held it at 3200 K for 4.5 ps, cooled it to 1400 K in 9 ps and then to 100 K, and relaxed it. r²SCAN at 500 eV (PAW, Γ point, dipole correction) then relaxed it for up to 12 steps, towards 0.12 eV/Å. Atoms tagged 0 stayed where the potentials put them, and those tagged 2 moved as one body. The undoped stacks' and crystalline oxides' values were calculated beforehand in the DFT code, with the same PAW files. A threshold shift is the vacuum step of a blank, which is the same stack with a layer of HfO₂, less this stack's. The blank's layer has as many cations as this one. What HSE06 adds to the blank is taken from a blank with eight. No cell was tested for whether bonds still join the silica to the hafnia.", "check_against_measurements": "At this dose the method failed its check. With La, Al and Y, mean shifts from the blank were 0.165 V off, where predicting no shift gives 0.166, though the three came out in the measured order. From the stack with no layer, which wasn't the check's zero, they were 0.05 V off. The measured values were interpolated or scaled from other doses, and the other elements and quantities are unchecked at this one. No measured shift was compared for Ba. Measured with La alone, in other stacks: −55 mV for each 10¹⁴/cm² (Suarez-Segovia et al., IEEE Electron Device Letters), and −0.35 V from a cap of unknown dose (Sato et al., VLSI Symposium 2008).", "limits": "There is no silicon channel, gate metal or fixed charge, and the layer was put at the interface by hand. The potentials have no explicit long-range electrostatics. PET-MAD's energies favour large dipoles more than r²SCAN's do, so it probably exaggerates differences between layers. The slab's free faces can set its gap. The melt's height is fixed by an assumed volume for each oxide, which the added thickness mostly repeats.", "note": "This is one small glass. Its step scatters from glass to glass by 0.6 to 1.2 V, depending on the layer, so only the mean of many is a prediction. A state's shares are as the DFT code divides it among the atoms, and another division would give other shares.", "zero_of_the_shifts": "The blank only adds HfO₂ to HfO₂, which should shift nothing, yet its vacuum step lies 0.21 ± 0.05 V from that of the stack with no layer, for an unknown cause. So the zero of these shifts is unsure by about that much, and those from the blank were mostly more negative than the measured ones.", "threshold_shift_of_all_cells_V": {"mean": -0.642, "standard_error": 0.069, "cells": 128, "mean_from_the_stack_with_no_layer": -0.429}, "r2SCAN": {"vacuum_step_hafnia_less_silica_eV": -1.395, "slab_gap_eV": 4.249, "highest_filled_state_shares": {"O": 0.95, "Si": 0.0, "Hf": 0.05, "Ba": 0.0, "La": 0.0}, "lowest_empty_state_shares": {"O": 0.45, "Si": 0.0, "Hf": 0.54, "Ba": 0.0, "La": 0.0}, "threshold_shift_V": 0.02, "largest_force_left_eV_per_angstrom": 0.079, "dopants": {"Ba": {"effective_coordination_number": 6.1, "oxygen_bond_angstrom": 2.777, "share_of_its_oxygens_on_Si": 0.17, "share_of_its_oxygens_on_Hf": 0.83}, "La": {"effective_coordination_number": 4.95, "oxygen_bond_angstrom": 2.421, "share_of_its_oxygens_on_Si": 0.42, "share_of_its_oxygens_on_Hf": 0.75}}, "Si_O_Si_bridges": 44, "oxygens_on_one_Si": 8, "O_O_bonds": 0}, "structure_from_the_learned_potentials": {"cell_angstrom": [10.5, 10.5, 28.0], "elements": "O O O O Si O O Si O O O Si O O Si O O Si O O O O O O O O O O Si O Si O Si O O Si O Si O O O O Si O Si O O Si O O Si Si Si O O Si O O O O O Si Si O Si Si O Si Si Si O O O O O O O O O O Hf Hf Hf Hf Hf O Hf O O Hf Hf O O O O O O O O Hf O O O Hf Hf O Hf O O Hf Hf O Hf O O Hf O O O O O O Hf O O Hf Hf Hf O O Hf Hf Hf O Hf O O O O O O O O O O O Ba O La O O La Ba", "tags": "010000101011000010001100101101100111011101101010101010001111111000110110212121212221211122121222221122121221111222212111122112112111222211111221111111111", "positions_angstrom": [[1.927, 1.31, 7.548], [3.719, 1.797, 14.164], [3.949, 4.829, 5.777], [0.362, 1.265, 5.427], [1.901, 1.433, 5.915], [4.692, 8.739, 5.293], [6.879, 5.717, 12.33], [2.369, 4.428, 5.907], [1.431, 1.703, 12.635], [0.579, 6.617, 7.351], [0.658, 6.502, 11.855], [5.911, 4.806, 13.319], [9.398, 4.539, 7.128], [5.057, 4.369, 7.978], [8.849, 8.543, 5.973], [2.846, 0.21, 5.401], [2.786, 7.374, 15.561], [0.757, 1.27, 8.665], [10.086, 7.746, 5.252], [2.122, 8.178, 5.772], [1.78, 10.39, 14.409], [6.698, 5.276, 9.784], [7.41, 8.107, 5.34], [7.438, 3.297, 8.353], [5.428, 2.928, 10.103], [5.612, 6.641, 6.587], [4.724, 7.807, 9.182], [1.824, 4.8, 13.807], [5.364, 5.053, 6.547], [0.436, 3.928, 11.812], [4.549, 2.71, 11.444], [6.166, 9.104, 7.411], [8.04, 3.655, 6.876], [3.03, 3.266, 11.239], [0.399, 5.269, 9.474], [9.687, 8.993, 8.955], [9.86, 1.13, 7.86], [2.154, 1.406, 14.092], [4.429, 1.117, 11.701], [0.969, 2.13, 9.988], [2.357, 2.89, 5.354], [8.55, 9.62, 9.973], [6.307, 6.312, 10.932], [6.804, 4.389, 6.066], [1.488, 2.771, 11.41], [1.598, 4.3, 7.363], [4.013, 8.98, 11.376], [5.981, 8.136, 6.103], [6.531, 10.041, 11.715], [1.528, 5.65, 5.152], [5.038, 10.249, 11.13], [9.491, 1.085, 6.273], [6.146, 3.933, 9.085], [8.904, 10.156, 5.821], [3.611, 9.394, 7.599], [0.962, 7.053, 5.834], [9.954, 5.443, 13.944], [10.23, 7.722, 9.78], [7.034, 7.704, 10.704], [0.504, 10.044, 9.022], [2.351, 7.155, 10.098], [7.772, 9.033, 11.294], [3.84, 7.586, 10.512], [8.875, 8.168, 7.547], [4.966, 9.235, 8.49], [0.256, 5.11, 7.866], [4.69, 6.376, 11.175], [0.81, 6.664, 10.254], [3.306, 9.262, 5.999], [0.618, 5.222, 12.81], [5.181, 10.429, 9.52], [8.444, 2.309, 6.053], [2.552, 6.504, 22.786], [2.562, 0.117, 19.182], [2.548, 1.254, 22.789], [7.606, 0.137, 17.082], [6.05, 8.944, 22.844], [9.76, 7.436, 18.18], [4.297, 1.294, 20.834], [5.396, 3.449, 12.61], [9.551, 5.132, 21.314], [4.3, 2.547, 22.418], [0.801, 7.796, 22.416], [7.902, 6.237, 18.575], [7.799, 7.797, 22.416], [1.941, 7.762, 18.392], [0.743, 6.126, 18.601], [9.268, 0.142, 19.151], [7.799, 1.296, 20.834], [0.8, 2.546, 22.417], [4.506, 4.279, 18.317], [2.551, 8.944, 22.848], [1.527, 2.351, 15.299], [0.802, 4.018, 21.028], [0.796, 1.295, 20.832], [2.551, 3.695, 22.846], [9.549, 6.501, 22.786], [7.797, 6.546, 20.831], [4.671, 5.698, 13.773], [4.607, 2.292, 15.833], [6.048, 6.503, 22.786], [9.55, 3.692, 22.839], [4.552, 6.314, 17.655], [2.553, 10.382, 21.319], [3.737, 7.416, 19.011], [6.05, 1.254, 22.789], [6.05, 5.133, 21.315], [3.354, 2.564, 17.84], [9.55, 5.17, 19.256], [9.22, 9.275, 17.564], [4.275, 0.908, 18.679], [7.8, 9.269, 21.028], [6.05, 10.383, 21.318], [9.551, 8.941, 22.84], [6.051, 3.694, 22.843], [7.583, 1.398, 18.717], [4.298, 6.544, 20.829], [8.572, 8.753, 12.656], [6.052, 0.038, 19.218], [7.238, 8.102, 18.148], [7.981, 5.524, 16.743], [4.3, 4.017, 21.029], [4.3, 7.795, 22.416], [8.695, 8.695, 15.677], [6.178, 5.18, 19.208], [7.801, 2.547, 22.417], [6.115, 9.241, 16.99], [4.408, 6.414, 15.576], [4.3, 9.267, 21.03], [0.849, 4.88, 17.049], [0.61, 4.127, 15.269], [7.83, 3.588, 16.058], [9.552, 10.382, 21.316], [0.804, 9.269, 21.03], [2.551, 5.132, 21.316], [7.8, 4.019, 21.027], [5.778, 2.563, 18.419], [4.569, 4.305, 16.284], [2.727, 5.27, 19.193], [9.434, 3.029, 15.124], [8.561, 2.814, 17.794], [9.55, 1.25, 22.789], [0.799, 6.543, 20.832], [6.487, 2.232, 15.49], [6.949, 4.708, 14.534], [4.407, 8.96, 18.026], [0.701, 2.024, 18.326], [0.246, 10.236, 16.815], [8.114, 6.993, 14.386], [4.604, 0.428, 16.652], [5.805, 7.909, 15.517], [2.35, 9.382, 16.441], [9.531, 0.256, 14.327]]}, "structure_after_r2SCAN": {"cell_angstrom": [10.5, 10.5, 28.0], "elements": "O O O O Si O O Si O O O Si O O Si O O Si O O O O O O O O O O Si O Si O Si O O Si O Si O O O O Si O Si O O Si O O Si Si Si O O Si O O O O O Si Si O Si Si O Si Si Si O O O O O O O O O O Hf Hf Hf Hf Hf O Hf O O Hf Hf O O O O O O O O Hf O O O Hf Hf O Hf O O Hf Hf O Hf O O Hf O O O O O O Hf O O Hf Hf Hf O O Hf Hf Hf O Hf O O O O O O O O O O O Ba O La O O La Ba", "tags": "010000101011000010001100101101100111011101101010101010001111111000110110212121212221211122121222221122121221111222212111122112112111222211111221111111111", "positions_angstrom": [[1.927, 1.31, 7.548], [3.612, 1.342, 14.302], [3.949, 4.829, 5.777], [0.362, 1.265, 5.427], [1.901, 1.433, 5.915], [4.692, 8.739, 5.293], [6.706, 5.592, 12.515], [2.369, 4.428, 5.907], [1.428, 1.453, 12.664], [0.579, 6.617, 7.351], [0.618, 6.287, 11.917], [5.814, 4.522, 13.429], [9.398, 4.539, 7.128], [5.057, 4.369, 7.978], [8.849, 8.543, 5.973], [2.846, 0.21, 5.401], [2.587, 6.94, 15.716], [0.757, 1.27, 8.665], [10.086, 7.746, 5.252], [2.122, 8.178, 5.772], [1.526, 10.103, 14.542], [6.642, 5.084, 9.961], [7.41, 8.107, 5.34], [7.438, 3.297, 8.353], [5.317, 2.787, 10.017], [5.612, 6.641, 6.587], [4.693, 7.8, 9.189], [1.697, 4.582, 13.932], [5.364, 5.053, 6.547], [0.388, 3.716, 11.886], [4.514, 2.558, 11.408], [6.166, 9.104, 7.411], [8.04, 3.655, 6.876], [2.995, 3.129, 11.321], [0.381, 5.205, 9.477], [9.68, 8.923, 9.006], [9.86, 1.13, 7.86], [2.021, 1.078, 14.16], [4.402, 0.984, 11.724], [0.982, 2.029, 10.032], [2.357, 2.89, 5.354], [8.526, 9.467, 10.066], [6.24, 6.16, 11.064], [6.804, 4.389, 6.066], [1.472, 2.586, 11.497], [1.598, 4.3, 7.363], [3.978, 8.89, 11.402], [5.981, 8.136, 6.103], [6.502, 9.866, 11.771], [1.528, 5.65, 5.152], [5.03, 10.128, 11.166], [9.491, 1.085, 6.273], [6.104, 3.843, 9.094], [8.904, 10.156, 5.821], [3.611, 9.394, 7.599], [0.962, 7.053, 5.834], [9.818, 5.161, 13.983], [10.239, 7.649, 9.831], [7.028, 7.508, 10.785], [0.454, 10.008, 9.018], [2.316, 7.07, 10.156], [7.744, 8.847, 11.377], [3.814, 7.518, 10.514], [8.875, 8.168, 7.547], [4.966, 9.235, 8.49], [0.256, 5.11, 7.866], [4.626, 6.302, 11.207], [0.783, 6.561, 10.325], [3.306, 9.262, 5.999], [0.539, 5.008, 12.89], [5.202, 10.376, 9.563], [8.444, 2.309, 6.053], [2.23, 5.985, 22.994], [2.247, -0.349, 19.39], [2.225, 0.736, 22.997], [7.323, -0.371, 17.292], [5.727, 8.425, 23.053], [9.439, 6.959, 18.427], [3.974, 0.775, 21.043], [5.41, 3.236, 12.561], [9.228, 4.614, 21.523], [3.978, 2.028, 22.627], [0.479, 7.277, 22.625], [7.598, 5.763, 18.804], [7.476, 7.278, 22.624], [1.623, 7.263, 18.537], [0.424, 5.636, 18.792], [8.961, -0.343, 19.36], [7.477, 0.778, 21.042], [0.478, 2.027, 22.626], [4.201, 3.808, 18.52], [2.228, 8.426, 23.056], [1.404, 2.082, 15.321], [0.479, 3.499, 21.237], [0.474, 0.776, 21.041], [2.228, 3.177, 23.054], [9.226, 5.982, 22.995], [7.475, 6.027, 21.04], [4.528, 5.293, 13.956], [4.387, 1.833, 16.025], [5.726, 5.984, 22.995], [9.228, 3.173, 23.048], [4.214, 5.843, 17.875], [2.23, 9.864, 21.528], [3.392, 6.944, 19.22], [5.727, 0.735, 22.997], [5.727, 4.614, 21.524], [3.078, 2.088, 17.997], [9.244, 4.655, 19.455], [8.956, 8.807, 17.771], [3.96, 0.441, 18.889], [7.477, 8.751, 21.237], [5.728, 9.864, 21.527], [9.228, 8.422, 23.048], [5.728, 3.176, 23.052], [7.272, 0.912, 18.913], [3.975, 6.025, 21.038], [8.483, 8.529, 12.77], [5.741, -0.473, 19.408], [6.961, 7.628, 18.365], [7.641, 5.053, 16.983], [3.977, 3.498, 21.238], [3.977, 7.276, 22.625], [8.57, 8.263, 15.849], [5.864, 4.698, 19.419], [7.478, 2.028, 22.626], [5.802, 8.775, 17.264], [4.198, 5.958, 15.779], [3.978, 8.749, 21.238], [0.557, 4.512, 17.154], [0.433, 3.818, 15.34], [7.621, 3.177, 16.217], [9.229, 9.864, 21.525], [0.481, 8.75, 21.238], [2.228, 4.613, 21.525], [7.477, 3.5, 21.236], [5.472, 2.071, 18.703], [4.374, 3.842, 16.492], [2.386, 4.757, 19.4], [9.263, 2.713, 15.286], [8.274, 2.283, 17.939], [9.228, 0.732, 22.998], [0.476, 6.025, 21.04], [6.271, 1.813, 15.701], [6.869, 4.312, 14.611], [4.061, 8.488, 18.247], [0.391, 1.56, 18.543], [-0.001, 9.798, 17.049], [7.969, 6.668, 14.494], [4.341, -0.036, 16.853], [5.586, 7.441, 15.781], [2.091, 8.935, 16.568], [9.343, -0.078, 14.56]]}, "run_times": ["melt and quench of 2 cells with the learned potential PET-MAD, 64 runs (153 atoms): 1,863 to 4,908 s each on 4 vCPUs (AMD EPYC, Intel Xeon).", "r²SCAN relaxation, 128 runs (153 atoms): 119 to 816 s each on 16 vCPUs (AMD EPYC, Intel Xeon).", "HSE06 single point, 4 runs (153 atoms): 329 to 444 s each on 16 vCPUs (AMD EPYC)."]}